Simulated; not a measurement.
{"formula": "LiV2O3(PO4)", "space_group": "P2_1", "property": "magnetic ground state among collinear orders", "method": {"name": "r²SCAN+U (U = 1 eV on V)", "program": "dft", "known_error": "On oxides and halides with a U in our tests, it told rightly whether a magnet has a net moment or is an antiferromagnet in 158 of 184, missed measured ordered moments by 0.3 μB on average, and gave an order to 10 of 11 that really have none. Its competing phases and elements may have used any of our builds. Put on one zero, their energies agreed within 0.13 meV per atom in nine of ten, but about one magnetic run in fifty ended in another state."}, "notes": ["The moments are spins alone, and a site's is that within a sphere whose radius is about 0.4 of its atom's shortest bond.", "A label such as V1 counts that element's sites, in the structure's order.", "A U can give moments to a compound with one d electron that really has none, as it does the metal SrVO₃, and VO₂, whose ions really pair."], "caution": "Some of these results are doubtful; see the notes after them.", "values": {"magnetic_order": "ferromagnetic", "kind_of_order_is_decided_in_this_method": false, "net_moment_μB_per_formula_unit": 2.0, "magnetisation_T": 0.2, "site_moments_μB": {"V1": 0.8, "V2": 0.77, "O4": -0.08, "O6": -0.09, "O7": -0.05}, "list_of_orders": [{"order": "parallel spins", "energy_meV_per_magnetic_atom": 0}, {"order": "spins opposed in none of the V1–V2 pairs at 3.06 Å, none at 3.14 Å, none at 3.56 Å and all at 4.68 Å", "energy_meV_per_magnetic_atom": 0.5}, {"order": "spins opposed in none of the V1–V2 pairs at 3.06 Å, all at 3.14 Å, none at 3.56 Å and all at 4.68 Å", "energy_meV_per_magnetic_atom": 3.8}, {"order": "spins opposed in none of the V1–V2 pairs at 3.06 Å, all at 3.14 Å, none at 3.56 Å and none at 4.68 Å", "energy_meV_per_magnetic_atom": 3.9}, {"order": "spins opposed in none of the V1–V2 pairs at 3.06 Å, none at 3.14 Å, all at 3.56 Å and all at 4.68 Å", "energy_meV_per_magnetic_atom": 13.9}]}, "structure": {"cell": {"a": 4.9, "b": 9.771, "c": 4.929, "beta": 97.78}, "sites": [["Li", "2a", 0.1786, 0, 0.0395], ["V", "2a", 0.3484, 0.7158, 0.8594], ["V", "2a", 0.3758, 0.5241, 0.3738], ["P", "2a", 0.089, 0.2687, 0.6836], ["O", "2a", 0.0759, 0.8149, 0.0921], ["O", "2a", 0.0896, 0.6724, 0.5203], ["O", "2a", 0.1593, 0.394, 0.524], ["O", "2a", 0.1993, 0.5646, 0.0527], ["O", "2a", 0.3497, 0.1872, 0.8059], ["O", "2a", 0.4178, 0.8806, 0.7668], ["O", "2a", 0.4409, 0.0907, 0.3122]], "relaxed_in": "r²SCAN+U (U = 1 eV on V)", "starting_structure": "a calculated one from the Alexandria database"}, "ground_state": {"method": "r²SCAN+U", "program": "dft", "energy_above_hull_meV_per_atom": 65}, "notes_on_the_results": {"notes": ["By their coarse meshes of k-points, the list's energies can be several meV off.", "The magnetic order is undecided, since the lowest states are too close to rank with confidence. One of them has opposed spins and no net moment, and the values are for another. The pairs that O bridges at over 140° are V–O–V at 3.56 Å (156°).", "This is the lowest state found from 20 collinear starts. The list's distances and energies, per V, are from rougher runs with fewer k-points, on the structure relaxed from parallel spins. With the full k-points, and relaxed only where that promised a gain, the best other state lies 0.5 meV per V higher. The gap depends on the order: in r²SCAN+U and on the same k-points, another state, with opposed spins and no net moment, has a gap that is 0.13 eV wider. The list leaves out further states, from +4.0 up.", "The electrons with a U may settle in several states, and this is the lowest that a search found in this cell."]}}